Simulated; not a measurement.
{"formula": "BaTiO3", "space_group": "R3m", "property": "Bader charges", "method": {"name": "r²SCAN, with Bader's analysis of the density", "program": "our DFT code", "known_error": "In our tests on over 100 crystals, our DFT code's and VASP's mean charges of an element differed by 0.01 e in the median, and by about 0.3 e at most, in perchlorates, where our DFT code's match a calculation with all the electrons."}, "notes": ["A Bader charge is not an oxidation state: in a salt it's usually smaller, and in an alloy it also counts how the atoms share the space.", "Our own script averages the atoms' charges, and gives any maximum of the density on a bond between two like atoms of a non-metal or metalloid to those atoms.", "The remaining notes are on the crystal's structure and ground state.", "The gap in r²SCAN is typically 20 to 30% too narrow, by our tests."], "structure": {"cell": {"a": 5.68, "c": 6.994}, "sites": [["Ba", "3a", 0, 0, 0], ["Ti", "3a", 0, 0, 0.4866], ["O", "9b", 0.1635, 0.8365, 0.3496]], "relaxed_in": "r²SCAN", "starting_structure": "a measured one from the Crystallography Open Database"}, "values": {"mean_charges_e": {"Ba": 1.58, "Ti": 2.29, "O": -1.29}, "mean_basin_volumes_Å3": {"Ba": 20.6, "Ti": 7.1, "O": 12.5}}, "ground_state": {"method": "r²SCAN", "program": "our DFT code", "energy_above_hull_meV_per_atom": 0, "magnetic_order": "none"}, "run_times": {"this_property": ["Our DFT code, r²SCAN single point with Bader charges (5 atoms, 9×9×9 k-mesh): 9 s on 4 vCPUs (AMD EPYC)."]}}